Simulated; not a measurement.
{"material": "amorphous Si₅₁Ca₃₉B₁₀ oxynitride with 18% N", "nominal_atomic_percent": {"B": 4.11, "Ca": 16.04, "N": 10.6, "O": 48.27, "Si": 20.98}, "how_its_cells_were_made": "The learned potential PET-MAD-S 1.6 cooled 6 melts of about 97 atoms (starting temperature 4100 to 4500 K) at 110 to 120 K/ps, with its pressure corrected to DFT's, to 45% of their starting temperature, and then to 300 K in a few ps. VASP, in r²SCAN+rVV10 without spin, then relaxed each glass's atoms and volume at 0 K. Springs kept the hot anions from pairing. So fast a quench leaves more disorder than a real glass has, and the composition may really crystallise or unmix.", "caution": "Some of these results are doubtful; see the notes after them.", "cell": "Number 4 of 6. One cell's values scatter about the glass's.", "atoms_in_the_cell": {"B": 4, "Ca": 15, "N": 10, "O": 46, "Si": 20}, "structure": {"method": "A learned potential's quench, last relaxed in r²SCAN+rVV10 by our DFT code.", "cubic_cell_side_angstrom": 10.773, "positions_angstrom": {"B": [[3.74, 9.08, 1.65], [7.86, 8.11, 2.2], [10.53, 7.51, 9.47], [2.49, 4.07, 7.92]], "Ca": [[9.69, 6.16, 1.46], [6.56, 10.34, 1.02], [3.34, 0.97, 3.36], [10.47, 0.54, 1.56], [5.44, 6.69, 1.36], [4.94, 4.6, 6.28], [8.22, 5.65, 4.68], [1.05, 9.95, 8.39], [7.45, 7.18, 9.5], [6.99, 2.41, 3.68], [10.67, 8.98, 5.09], [3.93, 8.07, 4.57], [3.21, 1.22, 9.83], [1.16, 5.36, 4.59], [6.65, 3.89, 9.78]], "N": [[3.07, 2.26, 1.22], [0.29, 6.19, 10.09], [0.16, 1.91, 7.46], [4.24, 10.73, 5.41], [3.46, 5.07, 8.08], [2.87, 9.38, 2.59], [8.13, 6.83, 7.25], [4.56, 8.76, 0.65], [9.76, 8.44, 10.15], [2.86, 3.94, 3.42]], "O": [[6.39, 0.05, 7.21], [2.03, 3.74, 6.6], [5.1, 4.11, 1.65], [8.21, 6.99, 2.87], [5.44, 1.45, 2.24], [3.13, 6.01, 10.74], [9.11, 2.05, 2.98], [6.65, 3.98, 7.63], [8.02, 9.39, 2.82], [2.4, 9.7, 10.09], [4.83, 10.09, 9.22], [3.73, 7.67, 8.94], [7.46, 8.6, 5.36], [4.27, 6.24, 3.11], [0.2, 9.36, 2.79], [9.96, 4.66, 3.19], [9.55, 10.63, 8.49], [5.53, 5.92, 9.83], [8.71, 0.09, 0.3], [0.82, 1.13, 10.04], [7.33, 8.03, 0.96], [5.77, 6.63, 5.72], [8.57, 5.27, 10.24], [5.62, 8.87, 3.35], [10.28, 3.38, 9.8], [5.36, 2.22, 10.5], [7.34, 9.58, 9.41], [1.63, 7.51, 4.05], [8.25, 1.88, 7.46], [0.75, 2.5, 2.5], [5.99, 2.17, 5.95], [10.71, 7.6, 8.05], [1.86, 9.55, 6.19], [10.26, 6.57, 5.61], [9.7, 0.07, 5.88], [0.13, 3.12, 4.95], [5.99, 8.3, 7.67], [1.96, 1.32, 5.35], [10.03, 5.09, 7.87], [1.98, 3.27, 8.95], [6.78, 0.2, 4.58], [1.28, 7.25, 1.48], [1.33, 4.61, 1.18], [5.57, 4.17, 4.16], [2.8, 0.66, 7.75], [8.09, 3.56, 5.36]], "Si": [[6.93, 9.43, 4.06], [3.79, 8.97, 9.91], [1.06, 2.46, 6.11], [6.13, 9.75, 8.33], [1.47, 8.39, 2.69], [4.39, 4.63, 3.16], [10.24, 3.07, 3.42], [9.54, 0.9, 7.19], [3.98, 6.08, 9.3], [2.09, 3.37, 2.02], [8.95, 9.89, 9.82], [5.72, 0.56, 5.82], [2.78, 0.11, 6.25], [4.75, 2.52, 1.19], [9.76, 6.55, 7.14], [1.6, 6.02, 0.43], [9.99, 4.93, 9.48], [7.36, 2.94, 6.63], [0.58, 2.37, 9.08], [6.84, 7.54, 6.48]]}}, "density": {"method": "The volume that VASP's r²SCAN+rVV10 gave after the learned potential's quench.", "known_error": "It was 4% from the measured density (root mean square) in 45 oxide glasses and dense films.", "g_per_cm3": 2.77}, "thermal_conductivity": {"method": "Calculated by the harmonic theory of Allen and Feldman, in r²SCAN+rVV10 without spin, by our plane-wave PAW DFT code. That relaxed the cell's atoms again at its volume, to 0.003 eV/Å, and found its force constants by perturbation theory, at 500 eV and Γ. They were interpolated to 4×4×4 wavevectors, with the long-ranged forces of the Born charges. A mode's diffusivity sums its couplings to the others by the heat flux, and we gave that sum's delta function a Gaussian's standard deviation of 1.4 meV, which is four spacings of the lower half of the modes. The modes have Bose–Einstein statistics, and the structure is frozen at every temperature. Anharmonicity, the long free paths of sound waves, any electrons' heat and a film's interfaces are left out.", "known_error": "It usually reads low, and it failed its check on films. For about 55 bulk oxide glasses at room temperature, it gave a median 0.8 of the measured value, and 0.65 to 1.1 for eight in ten. About a quarter of those were measured as diffusivities, which we multiplied by our own heat capacities. For 19 oxide and nitride films the median was 0.8 too, but that range was 0.5 to 1.6, and it predicted the changes between one laboratory's films no better than assuming none. In–Zn and In–Ga–Zn oxides read 0.45 to 0.75, and no oxide of Hf or Zr could be checked. Other temperatures are nearly unchecked, and the cold values can be much lower still, as Si₃N₄'s was at 100 K.", "at_300_k_w_per_m_k": 0.804, "along_x_y_and_z_at_300_k_w_per_m_k": [0.806, 0.771, 0.835], "by_temperature_w_per_m_k": {"100 K": 0.434, "150 K": 0.587, "200 K": 0.687, "250 K": 0.755, "300 K": 0.804, "400 K": 0.87, "500 K": 0.91, "600 K": 0.936}}, "dielectric_response": {"method": "Perturbation theory in r²SCAN+rVV10 by our DFT code, on a shifted 2×2×2 mesh, with the ions' part from the harmonic modes at Γ. One soft mode can dominate that part in a cell.", "known_error": "These weren't themselves checked against measurements. In 356 oxide cells both constants were a median 2% above those of a method in VASP, whose static constant erred by about 25% against measured oxides. That one was 1.6 to 1.8 times too high for five of nine films with much La or Zr, and only 0.4 to 0.6 of the four highest measured constants, those of Nb₂O₅, SrTa₂O₆, LaLuO₃ and a bismuth borate.", "electronic_dielectric_constant": 2.85, "static_dielectric_constant": 9.13, "mean_born_charges_e": {"B": 1.88, "Ca": 2.37, "N": -2.09, "O": -1.83, "Si": 3.09}}, "notes_on_the_results": {"caution": ["In this cell, as last relaxed in r²SCAN+rVV10 by our DFT code, boron has only two neighbours within 2 Å at 1 of 4 sites. The learned potential's fast quench often leaves such atoms, which a real glass needn't have. In r²SCAN+rVV10, cells with them typically have a harmonic mode at 1,800 to 2,100 cm⁻¹, which cells without them lack."]}, "run_times": ["r²SCAN+rVV10 relaxation, perturbation theory with a field and Allen–Feldman sums in our DFT code (95 atoms): 409 s on 16 vCPUs (AMD EPYC)."]}